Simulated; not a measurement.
{"formula": "TaVGa", "space_group": "Imma", "property": "magnetic ground state among collinear orders", "method": {"name": "r²SCAN", "program": "dft", "known_error": "On metals of V to Ni other than oxides and halides in our tests, it told rightly whether a magnet has a net moment or is an antiferromagnet in 82 of 96, made strong magnets' net moments 14% too large on average, and gave moments to 13 of 22 that have no magnetic order. Its competing phases and elements may have used any of our builds. Put on one zero, their energies agreed within 0.13 meV per atom in nine of ten, but about one magnetic run in fifty ended in another state."}, "notes": ["The moments are spins alone, and a site's is that within a sphere whose radius is about 0.4 of its atom's shortest bond.", "The values with spin–orbit coupling rest on a further run, with no atom moved and the spins started along c. All the others leave it out.", "Plain r²SCAN's moments in the antiferromagnetic metals that we tested were about right where the measured ones are large, but 1 to 2 μB too high where those are about 2 μB or less. Plain r²SCAN also gives moments, small or large, to many metals that have no magnetic order."], "caution": "Some of these results are doubtful; see the notes after them.", "structure": {"cell": {"a": 4.952, "b": 5.07, "c": 7.244}, "sites": [["Ta", "4e", 0, 0.25, 0.6239], ["V", "4c", 0.25, 0.25, 0.25], ["Ga", "4a", 0, 0, 0]], "relaxed_in": "r²SCAN", "starting_structure": "a calculated one from the Alexandria database"}, "values": {"magnetic_order": "antiferromagnetic", "kind_of_order_is_decided_in_this_method": true, "net_moment_μB_per_formula_unit": 0.0, "site_moments_μB": {"V": [0.66, -0.66]}, "with_spin_orbit": {"sizes_of_spin_moments_μB": {"V": 0.66}}, "without_it_on_the_same_k_points": {"sizes_of_spin_moments_μB": {"V": 0.66}}, "list_of_orders": [{"order": "the ground state's order (spins opposed in all of the V–V pairs at 2.47 Å and half at 4.42 Å)", "energy_meV_per_magnetic_atom": -8.6}, {"order": "spins opposed in all of the V–V pairs at 2.47 Å and none at 4.42 Å", "energy_meV_per_magnetic_atom": -3.5}, {"order": "no moments", "energy_meV_per_magnetic_atom": 0}]}, "ground_state": {"method": "r²SCAN", "program": "dft", "energy_above_hull_meV_per_atom": 45}, "notes_on_the_results": {"notes": ["By their coarse meshes of k-points, the list's energies can be several meV off.", "Spins are opposed in all of the V–V pairs at 2.48 Å. Only some starts reach its moments, and DFT often gives such a metal moments that the real one lacks, so this one's may not be real.", "This is the lowest state found from ten collinear starts. The list's distances and energies, per V, are from rougher runs with fewer k-points, on the structure relaxed from parallel spins. With the two compared states relaxed and with the full k-points, this state lies 8.5 meV per V below the state without moments."]}}